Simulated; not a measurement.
{"formula": "Sc4HfP5", "space_group": "Immm", "property": "relaxed structure and formation energy", "method": {"name": "r²SCAN", "program": "dft", "known_error": "On compounds other than oxides and halides in our tests, it missed measured formation enthalpies by 0.06 eV per atom and volumes by 1.6% on average. Its competing phases and elements may have used any of our builds. Put on one zero, their energies agreed within 0.13 meV per atom in nine of ten, but about one magnetic run in fifty ended in another state."}, "notes": ["A learned potential took the relaxation's first steps, and DFT finished it. No distortion of lower symmetry was looked for, except any that an order of spins or orbitals brings, so the crystal may be unstable against one.", "The values with spin–orbit coupling rest on a further run, with no atom moved. All the others leave it out.", "The hull is built from a list of measured and predicted phases of these elements, in the same method. Most of those were relaxed by a learned potential and then loosely by DFT, which in a few left the potential's cell as it was.", "In our tests the cohesive energies of 22 transition metals missed by 0.4 eV per atom on average, and a compound carries its elements' errors in proportion.", "The states at the Fermi level are averaged over about 0.1 eV.", "A label such as Sc1 counts that element's sites, in the structure's order.", "The formation energy is relative to hcp Sc (ferromagnetic in r²SCAN, unlike the real metal; the moments lower that metal by about 40 meV per Sc atom), hcp Hf and black P (measured enthalpies usually start from red P or else from white P, which lies higher).", "Our list of phases has no other structure of this formula, so none was compared."], "values": {"formation_energy_eV_per_atom": -1.663, "energy_above_hull_meV_per_atom": 5, "cohesive_energy_eV_per_atom": 5.6, "band_gap_eV": 0.0, "states_at_fermi_level_per_eV_per_atom": 0.18, "unenhanced_sommerfeld_coefficient_mJ_per_K2_per_mol_of_atoms": 0.42, "density_g_per_cm3": 4.6, "volume_Å3_per_atom": 18.52, "magnetic_order": "none", "formation_energy_with_spin_orbit_eV_per_atom": -1.662, "band_gap_with_spin_orbit_eV": 0.0, "states_at_fermi_level_with_spin_orbit_per_eV_per_atom": 0.18, "dimensions_of_bonding": 3, "is_polar": false, "nearest_neighbours_Å": {"Hf–P": 2.63, "Sc–P": 2.64}, "neighbours": {"Sc1": "6 P (4 at 2.64 and 2 at 2.67 Å), 11 Sc (5 at 3.73 and 6 at 3.74 Å) and 1 Hf at 3.75 Å [ScP₆ octahedron]", "Sc2": "6 P (4 at 2.64 and 2 at 2.66 Å), 8 Sc (5 at 3.73, 2 at 3.74 and 1 at 3.78 Å) and 4 Hf at 3.75 Å [ScP₆ octahedron]", "Hf": "6 P (4 at 2.63 and 2 at 2.64 Å), 2 Hf at 3.74 Å and 10 Sc at 3.75 Å [HfP₆ octahedron]", "P1": "2 Hf at 2.64 Å and 4 Sc at 2.66 Å", "P2": "2 Hf at 2.63 Å and 4 Sc (2 at 2.64 and 2 at 2.67 Å)", "P3": "6 Sc at 2.64 Å"}, "lowest_mixture_of_other_formulas": [{"formula": "Sc5HfP6", "space_group": "C2/m", "share_of_atoms": 0.6, "formation_energy_eV_per_atom": -1.675, "structure_is_from": "Alexandria"}, {"formula": "Sc3HfP4", "space_group": "C2/m", "share_of_atoms": 0.4, "formation_energy_eV_per_atom": -1.656, "structure_is_from": "our own calculations"}], "energy_above_that_mixture_meV_per_atom": 5}, "structure": {"cell": {"a": 3.74, "b": 5.288, "c": 18.73}, "sites": [["Sc", "4i", 0, 0, 0.2001], ["Sc", "4i", 0, 0, 0.3991], ["Hf", "2a", 0, 0, 0], ["P", "2d", 0.5, 0, 0.5], ["P", "4j", 0.5, 0, 0.0986], ["P", "4j", 0.5, 0, 0.3]], "relaxed_in": "r²SCAN", "before_relaxation": {"source": "a calculated one from the Alexandria database", "space_group": "Immm", "cell": {"a": 3.736, "b": 5.285, "c": 18.736}, "sites": [["Sc", "4i", 0, 0, 0.1997], ["Sc", "4i", 0, 0, 0.3993], ["Hf", "2a", 0, 0, 0], ["P", "2d", 0.5, 0, 0.5], ["P", "4j", 0.5, 0, 0.0989], ["P", "4j", 0.5, 0, 0.3]]}}, "notes_on_the_results": {"notes": ["Through its 6 P, Sc1 shares edges with 11 Sc and 1 Hf, and corners with 4 Sc (Sc–P–Sc 180°) and 2 Hf. Through its 6 P, Sc2 shares edges with 8 Sc and 4 Hf, and corners with 6 Sc (Sc–P–Sc 178 to 180°). Through its 6 P, Hf shares edges with 10 Sc and 2 Hf, and corners with 4 Sc and 2 Hf (Hf–P–Hf 180°).", "The relaxed crystal is itself among the listed phases, one from Alexandria.", "No lower state came from starting with parallel spins."]}, "run_times": {"relaxation_and_ground_state": ["The learned potential PET-MAD, first guess at the structure, which DFT may not use (10 atoms): 15 s on 4 vCPUs (AMD EPYC).", "r²SCAN single point, 5 runs (10 atoms): from 13 s (64 k-points, spin-polarised) to 18 s (480 k-points) on 4 vCPUs (AMD EPYC), summing to 76 s.", "r²SCAN relaxation (10 atoms, 240 k-points, 4 steps): 8 s on 16 vCPUs (AMD EPYC).", "r²SCAN single point with band energies (10 atoms, 288 k-points, bands at 216 k-points): 9 s on 16 vCPUs (AMD EPYC).", "r²SCAN single point with density of states (10 atoms, 120 k-points, 960-point k-mesh for the density of states): 7 s on 16 vCPUs (AMD EPYC).", "r²SCAN+SOC single point with density of states (10 atoms, 120 k-points, 960-point k-mesh for the density of states): 29 s on 16 vCPUs (AMD EPYC).", "Together these used 20 vCPU-minutes."]}}